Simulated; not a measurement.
{"formula": "SrRu2Ga2C", "space_group": "P4/mmm", "property": "electric field gradients and quadrupole couplings", "method": {"name": "r²SCAN", "program": "dft", "known_error": "In our tests on 74 crystals, 83 quadrupole couplings of various elements lay typically 10% from the measured ones, and within 25% four times in five, though small ones can be far off."}, "notes": ["The gradients are for atoms at rest. Vzz is the tensor's principal value of largest size. A coupling is the size of eQVzz/h, for the isotope's tabulated quadrupole moment Q (Stone, IAEA, INDC(NDS)-0833, 2021)."], "caution": "Some of these results are doubtful; see the notes after them.", "values": {"sites": {"Sr": {"Vzz_1e21_V_per_m2": -4.18, "asymmetry": 0.0, "isotope": "87Sr", "quadrupole_coupling_size_MHz": 30.9, "highest_NQR_line_MHz": 5.14}, "Ru": {"Vzz_1e21_V_per_m2": -4.72, "asymmetry": 0.7, "isotope": "101Ru", "quadrupole_coupling_size_MHz": 52.5, "highest_NQR_line_MHz": 14.6}, "Ga": {"Vzz_1e21_V_per_m2": -2.55, "asymmetry": 0.0, "Vzz_axis": "along c (towards a neighbouring Ga)", "isotope": "69Ga", "quadrupole_coupling_size_MHz": 10.5, "highest_NQR_line_MHz": 5.27}, "C": {"Vzz_1e21_V_per_m2": 3.62, "asymmetry": 0.0}}}, "structure": {"cell": {"a": 4.1, "c": 5.77}, "sites": [["Sr", "1a", 0, 0, 0], ["Ru", "2e", 0, 0.5, 0.5], ["Ga", "2h", 0.5, 0.5, 0.2282], ["C", "1b", 0, 0, 0.5]], "relaxed_in": "r²SCAN", "starting_structure": "a calculated one, made by putting other elements into a structure from the Materials Project or the Crystallography Open Database and relaxing it with the learned potential PET-OMat"}, "ground_state": {"method": "r²SCAN", "program": "dft", "energy_above_hull_meV_per_atom": 0, "magnetic_order": "none"}, "notes_on_the_results": {"notes": ["By Löwdin's projections, Ga's p orbital along the axis of Vzz holds 0.73 electrons, and the two across it 0.70 each on average. These counts move charge from anions to cations, so they compare only between sites with like neighbours, and to about 0.03 electron. In our tests an imbalance of under 0.2 electron followed the gradient poorly.", "At Sr, Ru and C, a coarser mesh of k-points may change the gradient by up to a quarter, or by 0.04 × 10²¹ V/m² where it is small."]}, "run_times": {"this_property": ["r²SCAN single point with electric field gradients (6 atoms, 3,920 k-points): 11 s on 16 vCPUs (AMD EPYC).", "r²SCAN single point with electric field gradients (6 atoms, 1,936 k-points): 15 s on 4 vCPUs (AMD EPYC).", "r²SCAN single point (6 atoms, 864 k-points): 12 s on 4 vCPUs (AMD EPYC).", "Together these used 4.7 vCPU-minutes."]}}